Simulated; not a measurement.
{"material": "amorphous Ga₀.₇La₀.₃O₁.₅ on Si", "family": "amorphous insulators on silicon, germanium and other cubic channels", "design": {"channel": "Si", "host": "Ga", "guest": "La", "share": 0.3, "nitrogen": 0}, "what": "one periodic stack of amorphous Ga₀.₇La₀.₃O₁.₅ and Si(001), with two interfaces", "formula": "Ga35La15O91Si88", "method": "A stack is periodic, with two abrupt interfaces on Si(001), and has no native oxide, interlayer, hydrogen or fixed charge. The insulator has just enough extra anions to take the electrons of the faces' cut bonds. The insulator was melted and quenched between the faces by the learned potential PET-MAD, with every mass set to 25 u, under restraints that keep the channel whole, its back bonds free of anions, the anions apart and the film unpolarised. Then r²SCAN relaxed it for up to about eight steps at one k-point, with the channel's inner planes held, and lined up the two sides by the potentials at their atoms. The insulator's edges are medians over 6 cells of the glass alone, which PET-MAD quenched and r²SCAN relaxed. They are from PBE0 with 1/ε∞ of exact exchange, in one snapshot of PET-MAD's zero-point and 300 K vibrations. The channel's edges are HSE06's at r²SCAN's lattice, with the valence edge raised as spin–orbit coupling raises r²SCAN's. The code is our DFT code, but for the channel's lattice and spin–orbit shift and the glass's ε∞, which are VASP's.", "check_against_measurements": {"summary": "This method failed its check, against internal photoemission from one group on 12 channels and photoemission from seven groups on silicon. Between channels, a change in the insulator's conduction edge over the channel's valence edge was 0.68 eV off (root mean square), where 0.5 was allowed and predicting no change gives 0.70. A change of insulator was 0.69 eV off for electrons, against 0.64, and 0.87 for holes, against 0.92. Without silica, both were about twice as far off as predicting no change. Against internal photoemission, the conduction edges of insulators other than silica lay 0.5 eV too low on silicon, on average, and 0.5 eV too high on germanium. Barriers for holes were 0.7 eV too high on average, and Al₂O₃'s and HfO₂'s on silicon 0.9 to 2.3 eV too high. Nine of the alloy channels weren't compared, SiGe among them. The channel's gap, which the barrier for electrons subtracts, is unchecked, as are the density, the permittivity and the bonds.", "properties": {}}, "caveats": ["The potential feels no long-range field, and it sets where the ions near the interface end up, and so the interface's dipole. Melting eight pairs again in r²SCAN moved their mean barriers by up to 0.7 eV, and the standard errors leave that out.", "A stack has a gap if r²SCAN gives it over 0.3 eV at its one k-point. The others are averaged in, and the mean is unsound if they are the majority.", "By our own rule, a cell is partly crystallised if its cations' strongest Bragg peak is over half a perfect crystal's. Glassy ones have 0.15 to 0.4 of it, and some lie between.", "The hybrid's gaps of these glasses can miss those of real films by about 2 eV either way. Silica's is 9.9 eV against a measured 8.9 (Afanas'ev and Stesmans, 2000)."], "this_stack": {"electron_barrier_ev": 1.492, "hole_barrier_ev": 2.457, "r2scan_gap_at_one_k_point_ev": 0.127}, "mean_of_all_stacks": {"electron_barrier_ev": 0.481, "hole_barrier_ev": 3.467, "percent_with_a_gap": 90.0}, "partly_crystallised": false, "strongest_bragg_peak_of_the_cations": 0.198, "mean_atom_of_the_channel_faces": {"bonds_to_insulator_anions": 2.0, "bonds_to_insulator_cations": 0.0, "bonds_along_the_face": 0.0, "share_with_under_four_bonds": 0.0}, "largest_force_left_ev_angstrom": 0.119, "quench_ps": 14.4, "structure_from_learned_potential": {"lattice_angstrom": [[10.88, 0.0, 0.0], [0.0, 10.88, 0.0], [0.0, 0.0, 32.895]], "sites_fractional": [["Si", 0.0249, 0.0217, 0.4104], ["Si", 0.2376, 0.224, 0.4178], ["Si", 0.0209, 0.521, 0.4182], ["Si", 0.2281, 0.7324, 0.4133], ["Si", 0.532, 0.0182, 0.412], ["Si", 0.73, 0.2377, 0.4156], ["Si", 0.5158, 0.5259, 0.411], ["Si", 0.7344, 0.7377, 0.4078], ["Si", 0.13, 0.3752, 0.3771], ["Si", 0.3782, 0.1226, 0.374], ["Si", 0.127, 0.8752, 0.3702], ["Si", 0.3711, 0.6285, 0.3708], ["Si", 0.6227, 0.3748, 0.3728], ["Si", 0.8758, 0.1326, 0.3735], ["Si", 0.6297, 0.8801, 0.368], ["Si", 0.8823, 0.6222, 0.3728], ["Si", 0.0032, 0.2555, 0.3325], ["Si", 0.2543, 0.0004, 0.3308], ["Si", 0.9995, 0.7509, 0.3304], ["Si", 0.2491, 0.4974, 0.3316], ["Si", 0.4983, 0.2504, 0.3314], ["Si", 0.7572, 0.0062, 0.3299], ["Si", 0.4983, 0.7525, 0.33], ["Si", 0.7514, 0.4991, 0.3317], ["Si", 0.125, 0.125, 0.2894], ["Si", 0.375, 0.375, 0.2894], ["Si", 0.125, 0.625, 0.2894], ["Si", 0.375, 0.875, 0.2894], ["Si", 0.625, 0.125, 0.2894], ["Si", 0.875, 0.375, 0.2894], ["Si", 0.625, 0.625, 0.2894], ["Si", 0.875, 0.875, 0.2894], ["Si", 0.0, 0.0, 0.248], ["Si", 0.25, 0.25, 0.248], ["Si", 0.0, 0.5, 0.248], ["Si", 0.25, 0.75, 0.248], ["Si", 0.5, 0.0, 0.248], ["Si", 0.75, 0.25, 0.248], ["Si", 0.5, 0.5, 0.248], ["Si", 0.75, 0.75, 0.248], ["Si", 0.125, 0.375, 0.2067], ["Si", 0.375, 0.125, 0.2067], ["Si", 0.125, 0.875, 0.2067], ["Si", 0.375, 0.625, 0.2067], ["Si", 0.625, 0.375, 0.2067], ["Si", 0.875, 0.125, 0.2067], ["Si", 0.625, 0.875, 0.2067], ["Si", 0.875, 0.625, 0.2067], ["Si", 0.0, 0.25, 0.1654], ["Si", 0.25, 0.0, 0.1654], ["Si", 0.0, 0.75, 0.1654], ["Si", 0.25, 0.5, 0.1654], ["Si", 0.5, 0.25, 0.1654], ["Si", 0.75, 0.0, 0.1654], ["Si", 0.5, 0.75, 0.1654], ["Si", 0.75, 0.5, 0.1654], ["Si", 0.125, 0.125, 0.124], ["Si", 0.375, 0.375, 0.124], ["Si", 0.125, 0.625, 0.124], ["Si", 0.375, 0.875, 0.124], ["Si", 0.625, 0.125, 0.124], ["Si", 0.875, 0.375, 0.124], ["Si", 0.625, 0.625, 0.124], ["Si", 0.875, 0.875, 0.124], ["Si", 0.9976, 0.0001, 0.0819], ["Si", 0.2514, 0.2494, 0.0804], ["Si", 0.0001, 0.4962, 0.0817], ["Si", 0.2495, 0.7543, 0.0826], ["Si", 0.4943, 0.0017, 0.0812], ["Si", 0.7538, 0.2506, 0.0812], ["Si", 0.5036, 0.4949, 0.0834], ["Si", 0.7468, 0.756, 0.083], ["Si", 0.1245, 0.3707, 0.0378], ["Si", 0.3733, 0.1247, 0.0361], ["Si", 0.123, 0.8784, 0.0399], ["Si", 0.3793, 0.6242, 0.0453], ["Si", 0.6297, 0.3774, 0.0397], ["Si", 0.8745, 0.1213, 0.0383], ["Si", 0.6183, 0.8752, 0.0403], ["Si", 0.8691, 0.6261, 0.0438], ["Si", 0.0178, 0.2245, 0.9957], ["Si", 0.2243, 0.0159, 0.9942], ["Si", 0.0145, 0.7252, 0.0035], ["Si", 0.2402, 0.524, 0.0031], ["Si", 0.5256, 0.2354, 0.9976], ["Si", 0.7221, 0.0174, 0.9983], ["Si", 0.5109, 0.7277, 0.0003], ["Si", 0.7286, 0.5323, 0.9993], ["La", 0.5686, 0.6756, 0.4911], ["Ga", 0.3908, 0.2632, 0.8051], ["O", 0.3131, 0.8271, 0.8811], ["O", 0.5219, 0.958, 0.8172], ["Ga", 0.3512, 0.5688, 0.8223], ["La", 0.9611, 0.2995, 0.6012], ["O", 0.6752, 0.0715, 0.8718], ["O", 0.3551, 0.8999, 0.6572], ["O", 0.9893, 0.3898, 0.6711], ["Ga", 0.8277, 0.5431, 0.8493], ["O", 0.426, 0.7762, 0.9631], ["O", 0.6258, 0.6342, 0.4159], ["O", 0.2744, 0.5588, 0.8712], ["O", 0.1161, 0.9677, 0.8327], ["O", 0.6868, 0.1153, 0.5908], ["O", 0.1423, 0.167, 0.7022], ["La", 0.2204, 0.1129, 0.8868], ["Ga", 0.3368, 0.1937, 0.5097], ["La", 0.3569, 0.0838, 0.6964], ["O", 0.1235, 0.629, 0.4258], ["O", 0.9661, 0.4746, 0.4603], ["O", 0.5531, 0.4809, 0.6674], ["O", 0.779, 0.6296, 0.6178], ["Ga", 0.4114, 0.4165, 0.9259], ["Ga", 0.932, 0.4243, 0.9321], ["O", 0.7535, 0.7918, 0.4537], ["Ga", 0.3546, 0.3689, 0.6072], ["La", 0.1982, 0.6956, 0.9208], ["O", 0.5795, 0.8276, 0.9008], ["O", 0.4181, 0.0543, 0.5998], ["O", 0.0228, 0.6953, 0.7349], ["O", 0.1289, 0.7329, 0.623], ["O", 0.9707, 0.7585, 0.9574], ["La", 0.97, 0.628, 0.6611], ["La", 0.7451, 0.0317, 0.6696], ["O", 0.6213, 0.632, 0.9852], ["O", 0.3193, 0.1214, 0.8261], ["O", 0.2888, 0.3153, 0.903], ["O", 0.3186, 0.5327, 0.6032], ["O", 0.8599, 0.8948, 0.8824], ["O", 0.8703, 0.4126, 0.8805], ["Ga", 0.9953, 0.8627, 0.8461], ["Ga", 0.581, 0.0113, 0.4999], ["La", 0.6942, 0.4861, 0.5734], ["Ga", 0.5062, 0.0825, 0.8549], ["O", 0.8121, 0.5444, 0.7064], ["O", 0.3033, 0.2679, 0.5623], ["O", 0.2569, 0.6715, 0.789], ["O", 0.5012, 0.9525, 0.4555], ["Ga", 0.3961, 0.6779, 0.5794], ["O", 0.7241, 0.5423, 0.5042], ["O", 0.5085, 0.2508, 0.8448], ["Ga", 0.0665, 0.0754, 0.6594], ["Ga", 0.1753, 0.4244, 0.8818], ["O", 0.6095, 0.0056, 0.7277], ["O", 0.4255, 0.0513, 0.9028], ["Ga", 0.4172, 0.8905, 0.9205], ["La", 0.1573, 0.8506, 0.5098], ["O", 0.2761, 0.7959, 0.4538], ["O", 0.1312, 0.3394, 0.8371], ["O", 0.5051, 0.1562, 0.5198], ["Ga", 0.5962, 0.3276, 0.65], ["O", 0.8442, 0.9103, 0.5935], ["O", 0.8762, 0.048, 0.7449], ["O", 0.7492, 0.268, 0.7205], ["O", 0.0397, 0.4998, 0.598], ["O", 0.1236, 0.1242, 0.981], ["Ga", 0.22, 0.8037, 0.6643], ["Ga", 0.8355, 0.4192, 0.4908], ["O", 0.7619, 0.3562, 0.6365], ["O", 0.2721, 0.9624, 0.7472], ["O", 0.3741, 0.4268, 0.7943], ["O", 0.9774, 0.3199, 0.7529], ["Ga", 0.7653, 0.7942, 0.6216], ["O", 0.2464, 0.687, 0.5468], ["O", 0.0249, 0.7217, 0.8758], ["Ga", 0.4564, 0.8739, 0.6111], ["O", 0.5023, 0.6623, 0.8309], ["O", 0.8893, 0.2455, 0.8184], ["O", 0.758, 0.012, 0.5049], ["O", 0.3076, 0.5126, 0.9592], ["O", 0.2572, 0.956, 0.9504], ["O", 0.6247, 0.1264, 0.9862], ["O", 0.2538, 0.67, 0.6961], ["Ga", 0.7089, 0.944, 0.9044], ["O", 0.8209, 0.8054, 0.6758], ["O", 0.684, 0.1674, 0.7877], ["La", 0.7121, 0.9459, 0.7885], ["Ga", 0.8889, 0.7458, 0.9095], ["La", 0.3921, 0.4394, 0.716], ["Ga", 0.0898, 0.3263, 0.7113], ["Ga", 0.8611, 0.888, 0.484], ["O", 0.5264, 0.6048, 0.5538], ["O", 0.5206, 0.5874, 0.745], ["O", 0.5302, 0.5118, 0.9027], ["O", 0.9636, 0.8105, 0.5172], ["O", 0.7627, 0.9513, 0.9566], ["O", 0.1006, 0.9222, 0.6797], ["O", 0.7277, 0.709, 0.769], ["O", 0.7762, 0.2992, 0.4564], ["La", 0.0622, 0.9477, 0.751], ["Ga", 0.601, 0.1775, 0.7378], ["O", 0.6105, 0.8597, 0.6358], ["O", 0.9215, 0.8285, 0.797], ["O", 0.1809, 0.454, 0.7319], ["O", 0.1327, 0.6311, 0.9938], ["O", 0.2983, 0.2588, 0.4612], ["La", 0.6433, 0.6662, 0.6934], ["Ga", 0.1641, 0.6028, 0.5878], ["O", 0.6305, 0.1264, 0.4257], ["O", 0.9156, 0.1383, 0.6516], ["O", 0.9604, 0.2726, 0.9533], ["O", 0.2513, 0.0536, 0.5274], ["Ga", 0.8262, 0.385, 0.6898], ["Ga", 0.6102, 0.5978, 0.7909], ["Ga", 0.2638, 0.1046, 0.5812], ["O", 0.3317, 0.3074, 0.6578], ["O", 0.808, 0.4963, 0.9601], ["Ga", 0.8464, 0.2049, 0.765], ["O", 0.4707, 0.5142, 0.4568], ["O", 0.1263, 0.1229, 0.6094], ["O", 0.6941, 0.484, 0.8204], ["O", 0.4411, 0.2324, 0.7495], ["Ga", 0.1764, 0.6232, 0.7429], ["O", 0.8552, 0.3596, 0.5431], ["O", 0.1298, 0.1211, 0.425], ["Ga", 0.9984, 0.3709, 0.8069], ["Ga", 0.8956, 0.6726, 0.7714], ["La", 0.7116, 0.2812, 0.8559], ["O", 0.0762, 0.4996, 0.9197], ["Ga", 0.5334, 0.1617, 0.5769], ["O", 0.5833, 0.9006, 0.5431], ["Ga", 0.5791, 0.6604, 0.885], ["La", 0.3295, 0.8814, 0.8098], ["O", 0.7606, 0.6597, 0.8836], ["O", 0.9803, 0.9542, 0.451], ["Ga", 0.7319, 0.9786, 0.5613], ["O", 0.4896, 0.3023, 0.9565], ["O", 0.9418, 0.5428, 0.8068], ["O", 0.5255, 0.3245, 0.5965], ["O", 0.5651, 0.1846, 0.6766]]}, "structure_after_r2scan": {"lattice_angstrom": [[10.88, 0.0, 0.0], [0.0, 10.88, 0.0], [0.0, 0.0, 32.895]], "sites_fractional": [["Si", 0.0258, 0.02, 0.4116], ["Si", 0.2378, 0.2225, 0.4186], ["Si", 0.02, 0.5209, 0.4198], ["Si", 0.2291, 0.7299, 0.4151], ["Si", 0.5317, 0.0181, 0.4118], ["Si", 0.7295, 0.2369, 0.4166], ["Si", 0.5158, 0.5267, 0.4126], ["Si", 0.7329, 0.738, 0.409], ["Si", 0.1295, 0.3754, 0.378], ["Si", 0.378, 0.1231, 0.374], ["Si", 0.1284, 0.8736, 0.3706], ["Si", 0.3709, 0.6281, 0.3709], ["Si", 0.6228, 0.3756, 0.373], ["Si", 0.8759, 0.1311, 0.3737], ["Si", 0.6295, 0.8796, 0.368], ["Si", 0.8816, 0.6225, 0.3738], ["Si", 0.0036, 0.2552, 0.3332], ["Si", 0.2539, 0.0001, 0.3313], ["Si", 0.9996, 0.75, 0.3312], ["Si", 0.2483, 0.4968, 0.3323], ["Si", 0.4988, 0.2507, 0.3318], ["Si", 0.757, 0.0058, 0.3303], ["Si", 0.4983, 0.7519, 0.3305], ["Si", 0.7517, 0.5, 0.3323], ["Si", 0.125, 0.125, 0.2894], ["Si", 0.375, 0.375, 0.2894], ["Si", 0.125, 0.625, 0.2894], ["Si", 0.375, 0.875, 0.2894], ["Si", 0.625, 0.125, 0.2894], ["Si", 0.875, 0.375, 0.2894], ["Si", 0.625, 0.625, 0.2894], ["Si", 0.875, 0.875, 0.2894], ["Si", 0.0, 0.0, 0.248], ["Si", 0.25, 0.25, 0.248], ["Si", 0.0, 0.5, 0.248], ["Si", 0.25, 0.75, 0.248], ["Si", 0.5, 0.0, 0.248], ["Si", 0.75, 0.25, 0.248], ["Si", 0.5, 0.5, 0.248], ["Si", 0.75, 0.75, 0.248], ["Si", 0.125, 0.375, 0.2067], ["Si", 0.375, 0.125, 0.2067], ["Si", 0.125, 0.875, 0.2067], ["Si", 0.375, 0.625, 0.2067], ["Si", 0.625, 0.375, 0.2067], ["Si", 0.875, 0.125, 0.2067], ["Si", 0.625, 0.875, 0.2067], ["Si", 0.875, 0.625, 0.2067], ["Si", 0.0, 0.25, 0.1654], ["Si", 0.25, 0.0, 0.1654], ["Si", 0.0, 0.75, 0.1654], ["Si", 0.25, 0.5, 0.1654], ["Si", 0.5, 0.25, 0.1654], ["Si", 0.75, 0.0, 0.1654], ["Si", 0.5, 0.75, 0.1654], ["Si", 0.75, 0.5, 0.1654], ["Si", 0.125, 0.125, 0.124], ["Si", 0.375, 0.375, 0.124], ["Si", 0.125, 0.625, 0.124], ["Si", 0.375, 0.875, 0.124], ["Si", 0.625, 0.125, 0.124], ["Si", 0.875, 0.375, 0.124], ["Si", 0.625, 0.625, 0.124], ["Si", 0.875, 0.875, 0.124], ["Si", 0.9977, 0.9995, 0.0826], ["Si", 0.2514, 0.2483, 0.0809], ["Si", 0.0, 0.4961, 0.0825], ["Si", 0.2486, 0.7541, 0.0833], ["Si", 0.4938, 0.0022, 0.0819], ["Si", 0.7528, 0.2506, 0.0817], ["Si", 0.504, 0.4945, 0.084], ["Si", 0.7465, 0.7557, 0.0838], ["Si", 0.1223, 0.3693, 0.039], ["Si", 0.3712, 0.1222, 0.0365], ["Si", 0.1216, 0.8767, 0.0406], ["Si", 0.3774, 0.6227, 0.0467], ["Si", 0.6284, 0.376, 0.04], ["Si", 0.8724, 0.119, 0.0398], ["Si", 0.6169, 0.874, 0.0418], ["Si", 0.8681, 0.6248, 0.0452], ["Si", 0.0151, 0.2221, 0.9982], ["Si", 0.2211, 0.0132, 0.9952], ["Si", 0.0126, 0.7235, 0.005], ["Si", 0.2379, 0.5219, 0.0053], ["Si", 0.5238, 0.2325, 0.999], ["Si", 0.7206, 0.0147, 0.0003], ["Si", 0.5087, 0.7269, 0.0026], ["Si", 0.7275, 0.5327, 0.0009], ["La", 0.5709, 0.6754, 0.4936], ["Ga", 0.3868, 0.252, 0.8053], ["O", 0.3149, 0.8102, 0.8834], ["O", 0.5201, 0.9461, 0.8197], ["Ga", 0.3451, 0.5578, 0.8239], ["La", 0.9567, 0.2863, 0.6021], ["O", 0.67, 0.0667, 0.8762], ["O", 0.3467, 0.8884, 0.6593], ["O", 0.9799, 0.3752, 0.6727], ["Ga", 0.8205, 0.5334, 0.8512], ["O", 0.4221, 0.7765, 0.9663], ["O", 0.6251, 0.6345, 0.4169], ["O", 0.2704, 0.5469, 0.873], ["O", 0.1128, 0.9517, 0.8344], ["O", 0.6758, 0.0949, 0.5921], ["O", 0.1357, 0.1552, 0.7036], ["La", 0.2138, 0.1124, 0.8861], ["Ga", 0.3306, 0.1813, 0.5105], ["La", 0.3493, 0.073, 0.6981], ["O", 0.122, 0.6298, 0.4273], ["O", 0.9662, 0.4735, 0.4619], ["O", 0.545, 0.4666, 0.6684], ["O", 0.7672, 0.6132, 0.6187], ["Ga", 0.4063, 0.4121, 0.9276], ["Ga", 0.9257, 0.419, 0.9342], ["O", 0.753, 0.793, 0.4545], ["Ga", 0.3483, 0.3559, 0.6079], ["La", 0.1927, 0.6876, 0.9221], ["O", 0.5764, 0.8211, 0.9038], ["O", 0.4091, 0.0376, 0.5996], ["O", 0.0166, 0.68, 0.7361], ["O", 0.1256, 0.7137, 0.628], ["O", 0.9688, 0.755, 0.9588], ["La", 0.9587, 0.6145, 0.6627], ["La", 0.7349, 0.0185, 0.6683], ["O", 0.6193, 0.6321, 0.988], ["O", 0.3115, 0.1122, 0.8258], ["O", 0.2835, 0.309, 0.9063], ["O", 0.3135, 0.52, 0.6038], ["O", 0.8568, 0.8854, 0.8847], ["O", 0.862, 0.4042, 0.8831], ["Ga", 0.9895, 0.8493, 0.8478], ["Ga", 0.5816, 0.0054, 0.4989], ["La", 0.6857, 0.4719, 0.574], ["Ga", 0.5054, 0.0726, 0.8564], ["O", 0.8029, 0.5293, 0.7072], ["O", 0.2956, 0.2549, 0.5631], ["O", 0.2474, 0.6615, 0.7921], ["O", 0.4991, 0.9507, 0.4546], ["Ga", 0.3878, 0.6667, 0.5801], ["O", 0.7229, 0.5375, 0.5056], ["O", 0.5007, 0.2408, 0.8463], ["Ga", 0.0597, 0.0617, 0.6612], ["Ga", 0.1689, 0.4161, 0.8844], ["O", 0.6051, 0.9923, 0.7279], ["O", 0.4167, 0.0425, 0.9026], ["Ga", 0.4118, 0.8847, 0.9222], ["La", 0.1527, 0.8399, 0.5111], ["O", 0.2798, 0.7912, 0.4555], ["O", 0.1204, 0.3235, 0.8419], ["O", 0.4982, 0.1425, 0.5208], ["Ga", 0.5866, 0.3135, 0.6506], ["O", 0.8337, 0.8953, 0.5951], ["O", 0.8722, 0.0364, 0.7485], ["O", 0.7436, 0.2553, 0.7223], ["O", 0.0329, 0.4866, 0.6003], ["O", 0.1213, 0.1231, 0.9836], ["Ga", 0.2145, 0.7897, 0.6687], ["Ga", 0.8355, 0.416, 0.4924], ["O", 0.7528, 0.3405, 0.637], ["O", 0.2684, 0.9522, 0.7497], ["O", 0.3653, 0.4159, 0.7954], ["O", 0.9742, 0.3048, 0.756], ["Ga", 0.7534, 0.7776, 0.622], ["O", 0.2361, 0.6786, 0.5496], ["O", 0.0178, 0.7087, 0.8776], ["Ga", 0.444, 0.8596, 0.6136], ["O", 0.4962, 0.6525, 0.8322], ["O", 0.8805, 0.2354, 0.8209], ["O", 0.7571, 0.0136, 0.5058], ["O", 0.305, 0.509, 0.9615], ["O", 0.2511, 0.952, 0.9514], ["O", 0.624, 0.1243, 0.9882], ["O", 0.2604, 0.6618, 0.7014], ["Ga", 0.7067, 0.9357, 0.9067], ["O", 0.8099, 0.7897, 0.6762], ["O", 0.6762, 0.1546, 0.7892], ["La", 0.7067, 0.9305, 0.7876], ["Ga", 0.8832, 0.7348, 0.9116], ["La", 0.3837, 0.4295, 0.717], ["Ga", 0.0809, 0.3139, 0.7131], ["Ga", 0.8599, 0.8903, 0.4846], ["O", 0.5196, 0.5973, 0.5546], ["O", 0.5136, 0.5757, 0.7467], ["O", 0.5248, 0.5094, 0.9057], ["O", 0.9571, 0.8119, 0.5193], ["O", 0.761, 0.9467, 0.959], ["O", 0.0949, 0.9097, 0.6824], ["O", 0.723, 0.6955, 0.7701], ["O", 0.7764, 0.2966, 0.4574], ["La", 0.0586, 0.9397, 0.7538], ["Ga", 0.5965, 0.1647, 0.7385], ["O", 0.5992, 0.8424, 0.6366], ["O", 0.9161, 0.8148, 0.7986], ["O", 0.1729, 0.4434, 0.7322], ["O", 0.1314, 0.6298, 0.9963], ["O", 0.2973, 0.253, 0.4625], ["La", 0.6349, 0.6512, 0.6944], ["Ga", 0.1573, 0.5893, 0.5905], ["O", 0.6298, 0.126, 0.4259], ["O", 0.9086, 0.1234, 0.653], ["O", 0.9504, 0.2689, 0.957], ["O", 0.2417, 0.0427, 0.5278], ["Ga", 0.8162, 0.3703, 0.69], ["Ga", 0.604, 0.5868, 0.7923], ["Ga", 0.2555, 0.0926, 0.5819], ["O", 0.3265, 0.2943, 0.6584], ["O", 0.8073, 0.504, 0.961], ["Ga", 0.8389, 0.1938, 0.7673], ["O", 0.4677, 0.5136, 0.4577], ["O", 0.1198, 0.1092, 0.6111], ["O", 0.6873, 0.4737, 0.8221], ["O", 0.4368, 0.222, 0.75], ["Ga", 0.1706, 0.6114, 0.7453], ["O", 0.8502, 0.3512, 0.5442], ["O", 0.1287, 0.121, 0.4253], ["Ga", 0.9919, 0.3585, 0.8096], ["Ga", 0.8911, 0.6595, 0.7731], ["La", 0.7037, 0.2727, 0.8577], ["O", 0.0719, 0.4909, 0.9228], ["Ga", 0.5252, 0.1463, 0.5778], ["O", 0.5855, 0.882, 0.5385], ["Ga", 0.5724, 0.6558, 0.8864], ["La", 0.3261, 0.8702, 0.8125], ["O", 0.7542, 0.6528, 0.8845], ["O", 0.9829, 0.9522, 0.4523], ["Ga", 0.7271, 0.9637, 0.5609], ["O", 0.4882, 0.2978, 0.9575], ["O", 0.9356, 0.5304, 0.8089], ["O", 0.5182, 0.3095, 0.5969], ["O", 0.5585, 0.1704, 0.6773]]}, "definitions": "The barrier for holes is the channel's valence edge less the insulator's, and that for electrons is the insulator's conduction edge less the channel's. By our own rule, the glass's valence edge passes over one filled level for every 20 anions, which in oxides usually puts it 0.2 to 0.7 eV under the highest, and with nitrogen can put it further. Its conduction edge passes over up to as many empty levels that are spread over fewer than ten atoms.", "run_times": ["r²SCAN and HSE06 on the channel's crystal in our DFT code (8 atoms): 26 s on 16 vCPUs (Intel Xeon).", "melt, quench and vibrations of the glass with PET-MAD, 6 runs (110 atoms): 2,266 to 2,457 s each on 4 vCPUs (AMD EPYC).", "r²SCAN relaxation of the glass in our DFT code, 6 runs (110 atoms): 172 to 294 s each on 16 vCPUs (AMD EPYC, Intel Xeon).", "levels of the glass in our DFT code, once with HSE06 and twice with dielectric-dependent PBE0, 6 runs (110 atoms): 344 to 837 s each on 16 vCPUs (AMD EPYC, Intel Xeon).", "melt and quench of the insulator on the channel with PET-MAD, 10 runs (229 atoms): 842 to 1,359 s each on 16 vCPUs (AMD EPYC).", "r²SCAN relaxation of the stack in our DFT code, 10 runs (229 atoms): 112 to 418 s each on 16 vCPUs (AMD EPYC, Intel Xeon)."]}